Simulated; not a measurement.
{"series": "RuCl4*, on the clean faces of conductors", "what_changes": "the face", "about": "These values are gathered from the members' own records, and the series may have further members that aren't given here. A pair of members is compared in the methods that have both. The methods disagree on it if two put it in opposite orders, each by more than any stated margin, and it's otherwise too close to tell if one is within that margin. Signs are counted likewise. A percentage is null where the mean size is within the margin. Agreement between methods doesn't show that they're right.", "quantities": [{"quantity": "the energy of RuCl4(g) → RuCl4*, in eV", "methods_and_checks": ["Plane-wave PAW DFT. rev-vdW-DF2 made the structures and vibrations, from starts that learned potentials proposed, and r²SCAN+rVV10, optB88-vdW and RPBE are single points on those structures. optB88-vdW is close kin to rev-vdW-DF2, so their agreement shows little, and RPBE has no dispersion, so it binds large fragments too weakly. A star marks what is adsorbed. Each fragment is alone in its cell on a clean face, where a film that grows is crowded and rough. Energies are electronic, with no zero-point energy unless they say so. Against 9 binding energies of H, O and small molecules on Ru, Rh and Ir, derived from measurements, the mean absolute error was 0.33 eV (29% of the mean size) in rev-vdW-DF2, 0.49 (43%) in r²SCAN+rVV10, 0.33 (29%) in optB88-vdW and 0.29 (25%) in RPBE. In rev-vdW-DF2, all of them were too strong. RPBE's error is mostly that of NH₃ and two alkanes, which it binds too weakly or not at all. In rev-vdW-DF2, 7 differences between them of over 0.2 eV (0.61 on average) were 25% off, and 100% had the right sign. So rev-vdW-DF2 missed our pass mark (0.2 eV and 25%, with differences under 50% off and 85% right in sign). Trends between faces are barely tested. No measured case had a halogen, a precursor or a large ligand, or was on Mo or a compound. In all 26 whole reactions that were checked against tabulated enthalpies (of metal halides, carbonyls and RuO₄), all four methods put the way from the gaseous precursor to the film too far uphill, by a mean 1.6 to 1.9 eV a molecule (47% to 57% of the mean size). Their spread doesn't show this error, and how it's shared among the steps is unknown."], "members": [{"member": "CsCl-type RuSi(110)", "note": "Each method takes the free molecule at its own lowest spin, with 0 unpaired electrons in rev-vdW-DF2, but 4 in r²SCAN+rVV10. On the surface they all began from rev-vdW-DF2's spin, so one that favours another may bind it too weakly, by up to several tenths of an eV.", "rev-vdW-DF2": -4.35, "r²SCAN+rVV10": -4.6, "optB88-vdW": -4.27, "RPBE": -2.34}, {"member": "Ru(0001)", "note": "Each method takes the free molecule at its own lowest spin, with 0 unpaired electrons in rev-vdW-DF2, but 4 in r²SCAN+rVV10. On the surface they all began from rev-vdW-DF2's spin, so one that favours another may bind it too weakly, by up to several tenths of an eV.", "rev-vdW-DF2": -6.16, "r²SCAN+rVV10": -6.74, "optB88-vdW": -6.04, "RPBE": -3.91}, {"member": "RuAl(100)", "note": "Each method takes the free molecule at its own lowest spin, with 0 unpaired electrons in rev-vdW-DF2, but 4 in r²SCAN+rVV10. On the surface they all began from rev-vdW-DF2's spin, so one that favours another may bind it too weakly, by up to several tenths of an eV.", "rev-vdW-DF2": -6.84, "r²SCAN+rVV10": -7.04, "optB88-vdW": -6.94, "RPBE": -5.5}, {"member": "RuAl(110)", "note": "Each method takes the free molecule at its own lowest spin, with 0 unpaired electrons in rev-vdW-DF2, but 4 in r²SCAN+rVV10. On the surface they all began from rev-vdW-DF2's spin, so one that favours another may bind it too weakly, by up to several tenths of an eV.", "rev-vdW-DF2": -5.91, "r²SCAN+rVV10": -6.32, "optB88-vdW": -5.86, "RPBE": -4.04}], "agreement": {"margin": 0.05, "all methods but RPBE": {"on_each_member's_sign": {"agree": 4, "disagree": 0}, "on_each_pair's_order": {"agree": 6, "disagree": 0}}, "all methods": {"on_each_member's_sign": {"agree": 4, "disagree": 0}, "on_each_pair's_order": {"agree": 5, "disagree": 1}}, "r²SCAN+rVV10 against rev-vdW-DF2": {"on_each_member's_sign": {"agree": 4, "disagree": 0}, "on_each_pair's_order": {"agree": 6, "disagree": 0}, "mean_difference": -0.36, "mean_absolute_difference_as_percent_of_the_mean_size": 6.2, "mean_absolute_difference_in_changes_between_members_as_percent_of_their_mean_size": 16.8}, "optB88-vdW against rev-vdW-DF2": {"on_each_member's_sign": {"agree": 4, "disagree": 0}, "on_each_pair's_order": {"agree": 6, "disagree": 0}, "mean_difference": 0.0375, "mean_absolute_difference_as_percent_of_the_mean_size": 1.5, "mean_absolute_difference_in_changes_between_members_as_percent_of_their_mean_size": 8.9}, "RPBE against rev-vdW-DF2": {"on_each_member's_sign": {"agree": 4, "disagree": 0}, "on_each_pair's_order": {"agree": 5, "disagree": 1}, "mean_difference": 1.87, "mean_absolute_difference_as_percent_of_the_mean_size": 32.1, "mean_absolute_difference_in_changes_between_members_as_percent_of_their_mean_size": 37.2}}}]}